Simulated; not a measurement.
{"formula": "CeRu2Al10", "space_group": "Cmcm", "property": "magnetic moments under pressure", "method": {"name": "r²SCAN, from cells of slightly less and more volume with the shape and atoms relaxed, at 0 K", "program": "dft", "known_error": "In our tests of r²SCAN on three strongly magnetic metals, the net moment's fall with pressure was within 12% of the measured one in two of them, but three times too small in YFe₂, and in 29 crystals whose d ln m/d ln V was 1 or more, another meta-GGA found no magnetic order in half, and typically differed by a factor of two in the rest."}, "notes": ["The remaining notes are on the crystal's structure and ground state.", "r²SCAN leaves the 4f electron of trivalent Ce at the Fermi level, which can make an insulator a metal. A partly filled 4f shell has several states in r²SCAN, and a calculation can end in one that is up to 0.1 eV per atom above the lowest.", "r²SCAN can give a metal moments that are too large, or that the real one lacks, and can choose the wrong order."], "structure": {"cell": {"a": 9.054, "b": 10.264, "c": 9.118}, "sites": [["Ce", "4c", 0, 0.1228, 0.25], ["Ru", "8d", 0.25, 0.25, 0], ["Al", "8e", 0.2276, 0, 0], ["Al", "8f", 0, 0.1611, 0.601], ["Al", "8f", 0, 0.3776, 0.0517], ["Al", "8g", 0.1488, 0.6299, 0.25], ["Al", "8g", 0.2276, 0.3647, 0.25]], "relaxed_in": "r²SCAN", "starting_structure": "a measured one from the Crystallography Open Database"}, "values": {"log_moment_slope_with_log_volume": null, "hydrostatic_bulk_modulus_GPa": null}, "ground_state": {"method": "r²SCAN", "program": "dft", "energy_above_hull_meV_per_atom": 0, "magnetic_order": "antiferromagnetic"}, "notes_on_the_results": {"notes": ["Under pressure the energy jumps in a strained cell, as it does where the electrons end in another state, so the numbers that follow may be far off, and don't count as results. With 2% less and more volume (steps of 0.02 in ln V), and the shape and atoms relaxed, in the same magnetic order, the pressure changes by +2.44 and −2.13 GPa, which is a bulk modulus of 114 GPa. Each 1% of volume changes a by 0.34%, b by 0.30% and c by 0.36%. The integral of the spin density's size, which is 0.08 μB per atom, changes by −4.20% when squeezed and by +2.82% when stretched, so d ln m/d ln V is 1.75."]}, "run_times": {"this_property": ["r²SCAN relaxation in a fixed cell, 5 runs (52 atoms, 120 k-points, spin-polarised): from 8.7 min (4 steps) to 25 min (5 steps) on 16 vCPUs (AMD EPYC), summing to 93 min.", "r²SCAN relaxation in a fixed cell, 2 runs (52 atoms, 120 k-points, spin-polarised): 33 min (6 steps) and 40 min (3 steps) on 32 vCPUs (AMD EPYC).", "r²SCAN relaxation in a fixed cell, with its SCF unconverged, 2 runs (52 atoms, 120 k-points, spin-polarised): 6.8 to 14 min each on 16 vCPUs (AMD EPYC).", "Together these used 69 vCPU-hours."]}}